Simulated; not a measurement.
{"formula": "Ba3SrNb2O9", "space_group": "P-3m1", "property": "orbital make-up of the electronic states", "method": {"name": "r²SCAN, with Löwdin's projections of the states", "program": "our DFT code", "known_error": "In our tests on 61 crystals, our DFT code and VASP agreed within 0.05 eV on a centre and 1 point on a share nine times in ten, but another choice of orbitals often changes a share by 10 to 60% of itself, and typically moves a centre by 0.1 eV, or by 0.3 for an early metal's d and 0.7 for a metal's p."}, "notes": ["Our DFT code projects the states on free atoms' orbitals, made orthogonal by Löwdin's method, and our own script averages over energy, so counts and shares are approximate.", "A shell's centre is the mean energy of the middle 80% of its filled states, over all its element's atoms, and its marks are the means around their 10% and 90% points. Its count includes its share of the bonds, so a formally empty shell has one too.", "What a shell has below the lowest energy that is counted, as in the 2s bands of N, O and F, is left out, so its count can be short.", "Energies are from the valence-band top, and states are counted down to −12 eV, or −17 for Ba 5p. A shell may have gaps between its marks, so its centre is a mean and needn't be a level. Weight in a distant band can pull a mark far out, and the centre too.", "The shares of the highest filled and the lowest empty state are means over any states that are degenerate with them. Those within 0.3 eV can differ, since a flatter band nearby can outweigh that state.", "The rest of the states lies in shells that aren't named, such as most elements' outer s, or in no orbital, as between the atoms. Most metals' empty p shells aren't projected on, so their neighbours' counts and shares take in part of that weight.", "The empty d shells of Ba and Sr are projected on for the shares, and not for the counts.", "The d shells of Ba and Sr are wide enough to take in part of the neighbours' states, so their weight in the filled states can be too high.", "These states are calculated without spin–orbit coupling, which would split Ba 5p.", "The remaining notes are on the crystal's structure and ground state.", "A real form can lie above another if it is made at high pressure or temperature. DFT can also misrank two forms, as r²SCAN puts rutile above anatase, and hcp Co above bcc.", "In a wide-gap oxide of Ti, V, Nb, Ta, Mo or W, the gap in r²SCAN is typically 0 to 15% below the measured edge of absorption, by our tests."], "structure": {"cell": {"a": 5.958, "c": 7.644}, "sites": [["Ba", "1a", 0, 0, 0], ["Ba", "2d", "1/3", "2/3", 0.2971], ["Sr", "1b", 0, 0, 0.5], ["Nb", "2d", "1/3", "2/3", 0.8322], ["O", "3e", 0.5, 0, 0], ["O", "6i", 0.1771, 0.8229, 0.7023]], "relaxed_in": "r²SCAN", "starting_structure": "a calculated one from the Materials Project"}, "values": {"filled_shells": {"Ba 5p": {"electrons_per_atom": 5.9, "centre_eV": -10.91, "lower_mark_eV": -11.3, "upper_mark_eV": -10.1}, "Nb 4d": {"electrons_per_atom": 2.6, "centre_eV": -3.19, "lower_mark_eV": -4.0, "upper_mark_eV": -2.4}, "O 2p": {"electrons_per_atom": 5.1, "centre_eV": -1.71, "lower_mark_eV": -3.5, "upper_mark_eV": -0.4}}, "shares_within_0.3_eV_of_the_valence_band_top_percent": {"O 2p": 96, "Ba 5d": 2, "the rest": 1}, "shares_within_0.3_eV_of_the_conduction_band_bottom_percent": {"Nb 4d": 67, "O 2p": 12, "Ba 5d": 9, "Sr 4d": 8, "the rest": 4}, "shares_of_the_highest_filled_state_percent": {"O 2p": 99, "the rest": 1}, "shares_of_the_lowest_empty_state_percent": {"Nb 4d": 69, "O 2p": 11, "Sr 4d": 9, "Ba 5d": 5, "the rest": 6}}, "ground_state": {"method": "r²SCAN", "program": "our DFT code", "energy_above_hull_meV_per_atom": 8, "magnetic_order": "none"}, "notes_on_the_results": {"notes": ["The highest energy at which Ba 5p holds most of the states is −10.29 eV, and the next band begins 6.20 eV above that.", "The remaining notes are on the crystal's structure and ground state.", "The crystal lies 8 meV per atom above another structure of this formula, a measured one (COD 2020161) in space group P6_3/m."]}, "run_times": {"this_property": ["Our DFT code, r²SCAN single point with density of states, 2 runs (15 atoms, 100 k-points, 968-point k-mesh for the density of states): 9 to 15 s each on 16 vCPUs (AMD EPYC).", "Of these, the runs added for the analysis of the shells used 2.4 vCPU-minutes.", "Of these, the runs added for the analysis of the band edges used 4.0 vCPU-minutes."]}}